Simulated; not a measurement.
{"formula": "ZrBe2", "space_group": "P6/mmm", "property": "electric field gradients and quadrupole couplings", "method": {"name": "r²SCAN", "program": "dft", "known_error": "In our tests on 74 crystals, 83 quadrupole couplings of various elements lay typically 10% from the measured ones, and within 25% four times in five, though small ones can be far off."}, "notes": ["The gradients are for atoms at rest. Vzz is the tensor's principal value of largest size. A coupling is the size of eQVzz/h, for the isotope's tabulated quadrupole moment Q (Stone, IAEA, INDC(NDS)-0833, 2021)."], "caution": "Some of these results are doubtful; see the notes after them.", "structure": {"cell": {"a": 3.816, "c": 3.247}, "sites": [["Zr", "1a", 0, 0, 0], ["Be", "2d", "1/3", "2/3", 0.5]], "relaxed_in": "r²SCAN", "starting_structure": "a calculated one from the Materials Project"}, "values": {"sites": {"Zr": {"Vzz_1e21_V_per_m2": -10.4, "asymmetry": 0.0, "isotope": "91Zr", "quadrupole_coupling_size_MHz": 44.2, "highest_NQR_line_MHz": 13.3}, "Be": {"Vzz_1e21_V_per_m2": 0.43, "asymmetry": 0.0, "Vzz_axis": "along c", "isotope": "9Be", "quadrupole_coupling_size_MHz": 0.544, "highest_NQR_line_MHz": 0.272}}}, "ground_state": {"method": "r²SCAN", "program": "dft", "energy_above_hull_meV_per_atom": 23, "magnetic_order": "none"}, "notes_on_the_results": {"notes": ["At Zr, a coarser mesh of k-points may change the gradient by up to a quarter, or by 0.04 × 10²¹ V/m² where it is small.", "The remaining notes are on the crystal's structure and ground state.", "Learned potentials relaxed some other structures of this formula and put them higher, and DFT didn't calculate them, so one may still be lower."]}, "run_times": {"this_property": ["r²SCAN single point with electric field gradients (3 atoms, 28,594 k-points): 7 s on 16 vCPUs (AMD EPYC).", "r²SCAN single point with electric field gradients (3 atoms, 11,025 k-points): 9 s on 4 vCPUs (AMD EPYC).", "Together these used 2.5 vCPU-minutes."]}}